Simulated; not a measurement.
{"formula": "MgSbF5", "space_group": "P2_1/c", "property": "Bader charges", "method": {"name": "r²SCAN, with Bader's analysis of the density", "program": "our DFT code", "known_error": "In our tests on over 100 crystals, our DFT code's and VASP's mean charges of an element differed by 0.01 e in the median, and by about 0.3 e at most, in perchlorates, where our DFT code's match a calculation with all the electrons."}, "notes": ["Sites are numbered by element in the order of the structure's list, and are given only where an element's atoms differ by 0.05 e or more.", "A Bader charge is not an oxidation state: in a salt it's usually smaller, and in an alloy it also counts how the atoms share the space.", "Our own script averages the atoms' charges, and gives any maximum of the density on a bond between two like atoms of a non-metal or metalloid to those atoms.", "The values leave out spin–orbit coupling.", "The remaining notes are on the crystal's structure and ground state.", "The gap of a halide in r²SCAN is typically 25 to 35% too narrow, by our tests."], "caution": "The crystal's structure or ground state is in some doubt; see the notes after the results.", "structure": {"cell": {"a": 5.575, "b": 9.967, "c": 8.055, "beta": 121}, "sites": [["Mg", "4e", 0.0299, 0.0255, 0.3115], ["Sb", "4e", 0.4465, 0.723, 0.6707], ["F", "4e", 0.1354, 0.6031, 0.0347], ["F", "4e", 0.1929, 0.6748, 0.391], ["F", "4e", 0.2099, 0.5657, 0.6888], ["F", "4e", 0.3116, 0.0803, 0.8456], ["F", "4e", 0.3418, 0.1532, 0.4399]], "relaxed_in": "r²SCAN", "starting_structure": "a calculated one from the Materials Project"}, "values": {"mean_charges_e": {"Mg": 1.8, "Sb": 2.28, "F": -0.82}, "charges_of_unlike_sites_e": {"F1": -0.86, "F2": -0.79, "F3": -0.81, "F4": -0.79, "F5": -0.83}, "mean_basin_volumes_Å3": {"Mg": 4.6, "Sb": 17.6, "F": 14.7}}, "ground_state": {"method": "r²SCAN", "program": "our DFT code", "energy_above_hull_meV_per_atom": 39, "magnetic_order": "none"}, "notes_on_the_results": {"notes": ["The remaining notes are on the crystal's structure and ground state.", "Learned potentials relaxed some other structures of this formula and put them higher, and DFT didn't calculate them, so one may still be lower."]}, "run_times": {"this_property": ["Our DFT code, r²SCAN single point with Bader charges (28 atoms, 120 k-points): 18 s on 16 vCPUs (AMD EPYC)."]}}